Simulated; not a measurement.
{"formula": "Li8Ta2O9", "space_group": "P-1", "property": "point defect", "of": {"defect": "interstitial Li"}, "method": {"name": "DD-RSH-CAM supercell at one k-point, with the atoms held where r²SCAN left them after a search in PBEsol, and corrected for its size", "program": "VASP 6.6.1, with our DFT code for the band gap and the permittivities, and pydefect 0.10.1 for the correction"}, "notes": ["Charges from +1 to −1 were calculated, in a supercell of 152 atoms whose images lie 8.8 Å apart. There, at one mean-value k-point, away from Γ, VASP relaxed six defect structures with PBEsol, and then, with r²SCAN, the best at each charge that the defect held. A relaxation stops, often at its first step in the second functional, once it is predicted to gain under 4 meV more in the first or 8 meV in the second, and that gain is counted. One that runs out of steps may have up to 50 meV left. The size correction (after Kumagai and Oba) uses a static permittivity of 15.5 to 18.0 by axis.", "The exact exchange is cut off at 7.0 Å, the radius of a sphere of the supercell's volume, but the nearest images lie only 8.8 Å apart. A bond's or an ion's electrons spread over an Å or two, so they partly exchange with their own copies, which lowers the valence band, and can put a level in DD-RSH-CAM too high in the gap by perhaps 0.2 eV.", "Only its likeliest places were calculated, so a lower one may have been missed.", "The remaining notes are on the crystal's structure and ground state.", "In a wide-gap oxide of Ti, V, Nb, Ta, Mo or W, the gap in r²SCAN is typically 0 to 15% below the measured edge of absorption, by our tests."], "caution": "Some of these results are doubtful; see the notes after them.", "structure": {"cell": {"a": 5.846, "b": 8.753, "c": 15.172, "alpha": 87.21, "beta": 79.21, "gamma": 70.63}, "sites": [["Li", "2i", 0.0259, 0.1259, 0.0415], ["Li", "2i", 0.0695, 0.6217, 0.4637], ["Li", "2i", 0.0909, 0.878, 0.7354], ["Li", "2i", 0.0976, 0.4095, 0.1404], ["Li", "2i", 0.1726, 0.6242, 0.237], ["Li", "2i", 0.1753, 0.8704, 0.5369], ["Li", "2i", 0.2061, 0.3729, 0.9603], ["Li", "2i", 0.242, 0.9095, 0.3479], ["Li", "2i", 0.287, 0.6269, 0.0493], ["Li", "2i", 0.2897, 0.3757, 0.764], ["Li", "2i", 0.3292, 0.1295, 0.4459], ["Li", "2i", 0.3716, 0.8388, 0.1587], ["Li", "2i", 0.4188, 0.379, 0.5219], ["Li", "2i", 0.4405, 0.877, 0.9794], ["Li", "2i", 0.4481, 0.1237, 0.2623], ["Li", "2i", 0.4727, 0.6602, 0.6468], ["Ta", "2i", 0.0077, 0.375, 0.3487], ["Ta", "2i", 0.1403, 0.1231, 0.8558], ["Ta", "2i", 0.2427, 0.129, 0.6391], ["Ta", "2i", 0.391, 0.6254, 0.8543], ["O", "2i", 0.0223, 0.355, 0.857], ["O", "2i", 0.0361, 0.1384, 0.5549], ["O", "2i", 0.0408, 0.874, 0.2524], ["O", "2i", 0.1021, 0.3766, 0.6591], ["O", "2i", 0.1005, 0.6351, 0.9401], ["O", "2i", 0.1304, 0.1434, 0.3433], ["O", "2i", 0.1459, 0.8889, 0.0632], ["O", "2i", 0.194, 0.6238, 0.7496], ["O", "2i", 0.205, 0.3852, 0.4359], ["O", "2i", 0.2641, 0.8733, 0.8414], ["O", "2i", 0.277, 0.6128, 0.5605], ["O", "2i", 0.3088, 0.3724, 0.247], ["O", "2i", 0.3413, 0.1117, 0.9426], ["O", "2i", 0.3591, 0.8968, 0.6425], ["O", "2i", 0.4217, 0.1255, 0.7501], ["O", "2i", 0.4231, 0.3627, 0.0569], ["O", "2i", 0.4753, 0.8556, 0.441], ["O", "2i", 0.4886, 0.6056, 0.1559]], "relaxed_in": "r²SCAN", "starting_structure": "a guess, made by putting other elements into another crystal's structure, and relaxing or resizing it with learned potentials"}, "values": {"stable_charges": null, "transition_levels": null}, "ground_state": {"method": "r²SCAN", "program": "our DFT code", "energy_above_hull_meV_per_atom": 0, "magnetic_order": "none"}, "notes_on_the_results": {"notes": ["VASP then ran DD-RSH-CAM on three of the defect's structures and on the perfect cell, with the atoms held. Those are the states that were stable in r²SCAN or might become so, and the hybrid hasn't tested any other charge. The valence-band top is the perfect cell's highest level, moved by r²SCAN's step from its k-point to the true top, and the gap of 7.4 eV is DD-RSH-CAM's by our DFT code. These values leave out spin–orbit coupling, which narrows the ground state's gap by 0.03 eV. DD-RSH-CAM's share of exact exchange falls from 100% at short range to 29% at long range, which is the inverse of the crystal's electronic permittivity, and is half way between at 0.4 Å. Where a band edge is made of d levels whose shell isn't full, DD-RSH-CAM's gap can be far too wide: by 1 to 3 eV in the monoxides from MnO to NiO (Liu et al., 2020, J. Phys.: Condens. Matter 32, 015502). In our tests it is 0.7 eV too wide in TiO₂, whose shell is empty, and in LiCoO₂, whose cobalt has no moment, it is 6.5 eV where HSE06 gives 4.2.", "Its levels in DD-RSH-CAM aren't settled, since the exact exchange reaches too far for a supercell of this shape.", "Counting from the valence-band top, the study from r²SCAN's energies, in HSE06's gap of 5.6 eV, has (+1/0) at 4.82 eV. That puts (+1/0) 0.74 eV below HSE06's conduction-band bottom. That study's energy at a charge of 0 isn't plain r²SCAN's, whose self-interaction tends to spread a carrier. The trapped electron's energy is taken from its orbital, as calculated in the same structure without that carrier.", "These further numbers aren't settled. By DD-RSH-CAM's own states, at +1 and 0, (+1/0) lies 0.93 eV below the conduction-band bottom."], "on_the_method": {"known_error": "This sort of defect wasn't checked systematically, but donors' levels deeper than 0.1 eV were 0.4 eV from measured ones on average, and anion vacancies' 0.2 eV."}}, "run_times": {"this_property": ["Our DFT code, r²SCAN DFPT permittivity and Born charges with their ground state (76 atoms, 16 k-points, further k-points of its own for the field's response): 65 s on 16 vCPUs (AMD EPYC).", "Our DFT code, RPA@r²SCAN dielectric matrix at one q-point with its ground state (76 atoms, 2 k-points, 3,001 empty bands, 100 eV screening cutoff): 5.1 min on 16 vCPUs (AMD EPYC).", "Our DFT code, DD-RSH-CAM single point (76 atoms, 12 k-points): 5.6 min on 32 vCPUs (AMD EPYC).", "Our DFT code, DD-RSH-CAM's screened stand-in single point with band energies (76 atoms, 12 k-points, bands at 6 k-points): 12 min on 32 vCPUs (AMD EPYC).", "Our DFT code, r²SCAN single point (76 atoms, 16 k-points): 16 s on 16 vCPUs (AMD EPYC).", "Our DFT code, HSE06 single point with band energies (76 atoms, 12 k-points, bands at 6 k-points): 6.6 min on 32 vCPUs (AMD EPYC).", "Our DFT code, r²SCAN single point with band energies (76 atoms, 30 k-points, bands at 4 k-points): 20 s on 16 vCPUs (AMD EPYC).", "Our DFT code, r²SCAN DFPT Γ-point phonons, permittivity and Born charges with their ground state (76 atoms, 16 k-points, further k-points of its own for the field's response): 7.3 min on 16 vCPUs (AMD EPYC).", "pydefect, finite-size charge corrections, 15 runs: 2 to 14 s each on 4 vCPUs (AMD EPYC), summing to 74 s.", "Its runs, timed or not, include those on the perfect crystal, and the semilocal search for the defect's structures."]}}